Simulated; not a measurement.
{"formula": "La2Pt4SnSi3", "space_group": "P-4m2", "property": "relaxed structure and formation energy", "method": {"name": "r²SCAN", "program": "our DFT code", "known_error": "On alloys and other crystals with few anions or none in our tests, it missed measured formation enthalpies by 0.05 eV per atom and volumes by 1.5% on average. Its competing phases and elements may have used any of our builds. Put on one zero, their energies agreed within 0.13 meV per atom in nine of ten, but about one magnetic run in fifty ended in another state."}, "notes": ["A learned potential took the relaxation's first steps, and DFT finished it. No distortion of lower symmetry was looked for, except any that an order of spins or orbitals brings, so the crystal may be unstable against one.", "The values with spin–orbit coupling rest on a further run, with no atom moved. All the others leave it out. In our tests on six compounds, our DFT code and VASP differed by 0.01 eV per atom on average in the coupling's effect on the formation energy.", "The hull is built from a list of measured and predicted phases of these elements, in the same method. Most of those were relaxed by a learned potential and then loosely by DFT, which in a few left the potential's cell as it was.", "In our tests the cohesive energies of 22 transition metals missed by 0.4 eV per atom on average, and a compound carries its elements' errors in proportion.", "The states at the Fermi level are averaged over about 0.1 eV.", "A label such as Pt1 counts that element's sites, in the structure's order.", "The formation energy is relative to double hcp La, fcc Pt, grey Sn and diamond Si.", "Our list of phases has no other structure of this formula, so none was compared.", "r²SCAN puts grey tin, the reference for Sn, about 0.1 eV per atom too far below white tin, the metal (against the real difference in Mehl et al., arXiv:2010.07168). So a metal's formation energy can be about 0.1 eV too high for each Sn atom, as our fit to measured intermetallics also finds, with a wide scatter. That changes its energy above the hull only where elemental Sn is a competing phase."], "structure": {"cell": {"a": 4.366, "c": 10.152}, "sites": [["La", "2g", 0, 0.5, 0.2441], ["Pt", "1a", 0, 0, 0], ["Pt", "1b", 0.5, 0.5, 0], ["Pt", "2g", 0, 0.5, 0.6402], ["Sn", "1c", 0.5, 0.5, 0.5], ["Si", "1d", 0, 0, 0.5], ["Si", "2g", 0, 0.5, 0.8786]], "relaxed_in": "r²SCAN", "before_relaxation": {"source": "a calculated one from the Alexandria database", "space_group": "P-4m2", "cell": {"a": 4.382, "c": 10.206}, "sites": [["La", "2g", 0, 0.5, 0.2425], ["Pt", "1a", 0, 0, 0], ["Pt", "1b", 0.5, 0.5, 0], ["Pt", "2g", 0, 0.5, 0.6424], ["Sn", "1c", 0.5, 0.5, 0.5], ["Si", "1d", 0, 0, 0.5], ["Si", "2g", 0, 0.5, 0.8786]]}}, "values": {"formation_energy_eV_per_atom": -1.091, "energy_above_hull_meV_per_atom": 49, "cohesive_energy_eV_per_atom": 5.88, "band_gap_eV": 0.0, "states_at_fermi_level_per_eV_per_atom": 0.54, "unenhanced_sommerfeld_coefficient_mJ_per_K2_per_mol_of_atoms": 1.28, "density_g_per_cm3": 10.82, "volume_Å3_per_atom": 19.35, "magnetic_order": "none", "formation_energy_with_spin_orbit_eV_per_atom": -1.077, "band_gap_with_spin_orbit_eV": 0.0, "states_at_fermi_level_with_spin_orbit_per_eV_per_atom": 0.53, "dimensions_of_bonding": 3, "is_polar": false, "nearest_neighbours_Å": {"Pt–Si": 2.42, "Pt–Sn": 2.61, "La–Pt": 3.3}, "neighbours": {"La": "8 Pt at 3.30 Å, 6 Si (4 at 3.33 and 2 at 3.39 Å) and 2 Sn at 3.39 Å [1 more Si at 3.71 Å]", "Pt1 and Pt2": "4 Si at 2.51 Å, 4 Pt at 3.09 Å and 4 La at 3.30 Å", "Pt3": "3 Si (1 at 2.42 and 2 at 2.61 Å), 2 Sn at 2.61 Å and 4 La at 3.30 Å", "Sn": "4 Pt at 2.61 Å, 4 Si at 3.09 Å and 4 La at 3.39 Å [distorted cuboctahedron]", "Si1": "4 Pt at 2.61 Å, 4 Sn at 3.09 Å and 4 La at 3.39 Å [distorted cuboctahedron]", "Si2": "5 Pt (1 at 2.42 and 4 at 2.51 Å) and 4 La at 3.33 Å [1 more La at 3.71 Å]"}, "shortest_distances_of_other_pairs_Å": {"Si–Si": 3.95}, "lowest_mixture_of_other_formulas": [{"formula": "LaPt2Si2", "space_group": "P4/nmm", "share_of_atoms": 0.5, "formation_energy_eV_per_atom": -1.189, "structure_is_from": "the Materials Project"}, {"formula": "LaPt2SnSi", "space_group": "P4/nmm", "share_of_atoms": 0.5, "formation_energy_eV_per_atom": -1.093, "structure_is_from": "OQMD"}], "energy_above_that_mixture_meV_per_atom": 49}, "notes_on_the_results": {"notes": ["No lower state came from starting with parallel or opposed spins."]}, "run_times": {"relaxation_and_ground_state": ["The learned potential PET-MAD, first guess at the structure, which DFT may not use (10 atoms): 15 s on 4 vCPUs (AMD EPYC).", "Our DFT code, r²SCAN single point, 9 runs (10 atoms): from 11 s (192 k-points, light settings) to 29 s (486 k-points) on 4 vCPUs (AMD EPYC), summing to 2.8 min.", "Our DFT code, r²SCAN single point, 3 runs (20 atoms, spin-polarised, light settings): from 15 s (98 k-points) to 27 s (128 k-points) on 16 vCPUs (AMD EPYC), summing to 61 s.", "Our DFT code, r²SCAN relaxation (10 atoms, 196 k-points, 5 steps): 26 s on 4 vCPUs (AMD EPYC).", "Our DFT code, r²SCAN single point with band energies (10 atoms, 256 k-points, bands at 126 k-points): 14 s on 16 vCPUs (AMD EPYC).", "Our DFT code, r²SCAN single point with density of states (10 atoms, 147 k-points, 1,176-point k-mesh for the density of states): 13 s on 16 vCPUs (AMD EPYC).", "Our DFT code, r²SCAN+SOC single point with density of states (10 atoms, 147 k-points, 1,176-point k-mesh for the density of states): 30 s on 16 vCPUs (AMD EPYC).", "Together these used 45 vCPU-minutes."]}}